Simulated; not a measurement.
{"material": "amorphous SiO₂/largely crystalline HfO₂ with an oxide layer of 75% Ba and 25% Dy", "family": "dipole layers between amorphous silica and largely crystalline hafnia", "design": {"dopant": "Ba", "codopant": "Dy", "share": 25}, "added_cations_1e14_per_cm2": {"Ba": 5.44, "Dy": 1.81}, "method": "Learned potentials made this structure. NEP89 quenched the two films, and PET-MAD relaxed them, and then, with every mass set to 25 u, melted the middle of the stack at 5000 K, held it at 3200 K for 4.5 ps, cooled it to 1400 K in 9 ps and then to 100 K, and relaxed it. r²SCAN in our DFT code at 500 eV (PAW, Γ point, dipole correction) then relaxed it for up to 12 steps, towards 0.12 eV/Å. Atoms tagged 0 stayed where the potentials put them, and those tagged 2 moved as one body. The undoped stacks' and crystalline oxides' values were calculated beforehand in our DFT code, with the same PAW files. A threshold shift is the vacuum step of a blank, which is the same stack with a layer of HfO₂, less this stack's. The learned potential is poor for open 4f shells, so it melted Y in place of Dy, and only the DFT relaxation tells the two apart. There Dy is trivalent, with its 4f electrons held in the core, so their levels are left out of the gap.", "check_against_measurements": "This method missed its check: for six elements, differences between mean shifts were 0.32 V off, where 0.25 was allowed and predicting no change gives 0.44. That supports a large change's direction, and not its size. The other quantities are unchecked. No measured shift was compared for Ba. Measured with Dy alone, in other stacks: about −0.25 V from a 1 nm cap, of which an unknown share reached the interface (Van Elshocht et al., Journal of Vacuum Science and Technology B 27, 209, 2009).", "limits": "There is no silicon channel, gate metal or fixed charge, and the layer was put at the interface by hand. The potentials have no explicit long-range electrostatics. PET-MAD's energies favour large dipoles more than r²SCAN's do, so it probably exaggerates differences between layers. The slab's free faces can set its gap. The melt's height is fixed by an assumed volume for each oxide, which the added thickness mostly repeats.", "note": "This is one small glass. Its step scatters from glass to glass by 0.6 to 1.2 V, depending on the layer, so only the mean of many is a prediction. A state's shares are as our DFT code divides it among the atoms, and another division would give other shares.", "caution": "Some of these results are doubtful; see the notes after them.", "zero_of_the_shifts": "The blank only adds HfO₂ to HfO₂, which should shift nothing, yet its vacuum step lies 0.26 ± 0.05 V from that of the stack with no layer, for an unknown cause. So the zero of these shifts is unsure by about that much, and those from the blank were mostly more negative than the measured ones.", "threshold_shift_of_all_cells_V": {"mean": -1.202, "standard_error": 0.08, "cells": 128, "mean_from_the_stack_with_no_layer": -0.937}, "r2SCAN": {"vacuum_step_hafnia_less_silica_eV": -0.872, "slab_gap_eV": 3.41, "highest_filled_state_shares": {"O": 0.88, "Si": 0.0, "Hf": 0.01, "Dy": 0.02, "Ba": 0.09}, "lowest_empty_state_shares": {"O": 0.39, "Si": 0.0, "Hf": 0.61, "Dy": 0.0, "Ba": 0.0}, "threshold_shift_V": -0.824, "largest_force_left_eV_per_angstrom": 0.09, "dopants": {"Ba": {"effective_coordination_number": 5.02, "oxygen_bond_angstrom": 2.689, "share_of_its_oxygens_on_Si": 0.5, "share_of_its_oxygens_on_Hf": 0.5}, "Dy": {"effective_coordination_number": 5.15, "oxygen_bond_angstrom": 2.231, "share_of_its_oxygens_on_Si": 0.2, "share_of_its_oxygens_on_Hf": 0.7}}, "Si_O_Si_bridges": 44, "oxygens_on_one_Si": 8, "O_O_bonds": 0}, "structure_from_the_learned_potentials": {"cell_angstrom": [10.5, 10.5, 30.0], "elements": "O O O O O Si Si O O O O O O O Si O O Si O O O Si Si Si Si O O Si O O O Si O Si O O O O O O O Si O O O Si O Si O O Si Si O O Si O Si O O Si Si O O O Si O Si O O Si O Si O O O O Hf Hf O Hf Hf O O O O O O O O Hf O O Hf Hf O Hf O Hf Hf O O O Hf O Hf Hf O Hf O Hf O O O O Hf O Hf Hf O Hf O Hf O Hf O O O O O O O O O O O O O O O Hf Hf Hf O O O O O O O Dy O Ba O Ba Ba Dy O O Ba Ba Ba", "tags": "00010000110000011110000101110100111110010010011010111110110100111001111021121221221111122221212221111121122211212212122211121112221211222121211211111111111111111", "positions_angstrom": [[8.595, 2.858, 5.423], [7.49, 2.323, 7.734], [4.572, 2.184, 8.018], [7.154, 7.628, 10.799], [8.938, 7.068, 8.675], [7.246, 3.088, 6.325], [4.482, 1.883, 6.429], [7.182, 4.684, 6.607], [6.706, 2.922, 12.411], [3.897, 0.591, 9.898], [0.291, 10.341, 8.088], [3.583, 8.041, 5.972], [9.866, 8.601, 6.382], [5.073, 6.066, 6.536], [10.054, 2.414, 6.026], [0.691, 9.357, 12.722], [3.806, 5.017, 13.023], [4.701, 1.912, 9.586], [4.218, 2.85, 10.897], [5.875, 2.416, 5.745], [7.478, 7.368, 6.573], [3.532, 6.531, 6.576], [8.811, 2.454, 8.656], [5.773, 8.312, 11.386], [6.568, 6.095, 7.11], [9.015, 3.756, 9.568], [2.614, 9.093, 10.831], [4.423, 4.962, 14.598], [2.935, 6.519, 8.096], [3.246, 5.304, 10.367], [10.207, 0.818, 5.688], [3.209, 9.513, 6.559], [5.732, 4.906, 11.128], [10.336, 0.009, 11.852], [3.108, 0.005, 13.22], [3.441, 4.194, 15.658], [8.988, 1.147, 9.559], [2.65, 5.409, 5.762], [6.499, 6.269, 8.731], [6.273, 2.278, 9.954], [4.184, 0.282, 6.184], [2.167, 3.931, 6.303], [0.781, 5.458, 9.564], [8.343, 9.506, 8.2], [10.048, 2.59, 7.636], [7.802, 6.601, 9.744], [7.955, 5.224, 13.693], [9.527, 10.202, 9.098], [8.815, 5.826, 10.773], [0.786, 3.398, 5.6], [4.315, 5.624, 11.552], [2.145, 10.033, 12.089], [9.752, 9.6, 10.609], [5.105, 8.874, 9.994], [10.042, 4.74, 10.43], [2.064, 4.099, 7.937], [3.672, 9.517, 9.672], [4.674, 7.15, 11.828], [1.741, 9.798, 5.964], [5.816, 3.29, 11.149], [8.673, 8.107, 7.406], [3.147, 9.31, 8.162], [0.158, 4.085, 11.722], [6.256, 9.137, 12.631], [9.293, 1.539, 14.343], [3.262, 2.797, 5.898], [2.335, 5.307, 9.008], [9.432, 0.981, 12.744], [8.106, 2.702, 14.426], [7.207, 3.846, 13.67], [8.668, 0.264, 15.089], [0.245, 10.005, 6.498], [3.933, 2.673, 24.51], [5.026, 2.708, 20.901], [4.705, 9.326, 15.926], [1.492, 2.672, 24.57], [9.153, 0.845, 20.438], [2.641, 4.422, 24.145], [9.141, 7.922, 22.556], [0.895, 9.616, 18.838], [0.052, 6.171, 23.046], [9.182, 9.677, 24.506], [4.519, 7.142, 18.623], [2.142, 6.669, 17.233], [10.208, 4.826, 18.627], [4.78, 9.59, 20.708], [7.026, 7.936, 19.107], [9.181, 2.676, 24.509], [6.74, 2.674, 24.563], [2.64, 0.922, 24.144], [6.421, 0.924, 22.745], [7.876, 6.166, 20.69], [7.887, 4.424, 24.137], [3.528, 4.284, 20.445], [1.491, 9.67, 24.569], [0.054, 2.674, 23.04], [9.144, 0.93, 22.552], [3.796, 5.547, 17.303], [3.678, 1.098, 20.427], [5.078, 6.123, 20.942], [0.133, 2.185, 14.93], [2.28, 0.47, 19.159], [2.64, 7.921, 24.146], [7.852, 9.689, 20.716], [1.164, 6.268, 19.011], [5.302, 6.174, 23.036], [6.417, 4.424, 22.746], [7.888, 7.923, 24.138], [6.626, 2.659, 16.943], [6.158, 2.719, 18.748], [3.893, 0.924, 22.558], [0.816, 9.561, 16.88], [6.741, 6.174, 24.562], [3.934, 9.676, 24.516], [8.845, 7.92, 20.418], [3.892, 7.928, 22.559], [3.756, 7.693, 20.43], [7.89, 0.924, 24.136], [1.169, 0.923, 22.754], [0.056, 9.672, 23.039], [10.378, 6.239, 20.867], [9.195, 4.577, 20.371], [2.442, 2.674, 20.508], [5.303, 2.674, 23.037], [9.997, 7.905, 18.743], [2.511, 6.036, 20.627], [10.4, 9.674, 20.865], [1.167, 4.424, 22.759], [1.493, 6.171, 24.577], [3.936, 6.174, 24.513], [4.958, 1.01, 18.853], [6.741, 9.675, 24.564], [6.212, 5.805, 17.29], [2.067, 8.175, 19.564], [9.138, 4.43, 22.554], [3.889, 4.428, 22.556], [9.182, 6.173, 24.517], [7.391, 1.365, 19.649], [1.169, 7.918, 22.757], [6.42, 10.03, 19.306], [5.302, 9.675, 23.04], [6.333, 6.004, 19.311], [9.959, 2.701, 20.815], [6.418, 7.925, 22.747], [2.43, 4.591, 18.574], [7.533, 4.194, 19.243], [4.516, 6.417, 15.325], [5.782, 4.061, 14.486], [9.868, 0.536, 18.597], [9.082, 9.477, 16.744], [1.223, 0.78, 11.397], [8.32, 4.714, 16.491], [7.019, 9.922, 17.447], [1.825, 2.916, 13.008], [1.158, 2.49, 17.766], [6.112, 7.926, 16.594], [4.851, 4.377, 18.859], [8.142, 7.791, 15.771], [5.869, 0.812, 15.118], [8.473, 7.66, 13.197], [2.581, 8.57, 15.226]]}, "structure_after_r2SCAN": {"cell_angstrom": [10.5, 10.5, 30.0], "elements": "O O O O O Si Si O O O O O O O Si O O Si O O O Si Si Si Si O O Si O O O Si O Si O O O O O O O Si O O O Si O Si O O Si Si O O Si O Si O O Si Si O O O Si O Si O O Si O Si O O O O Hf Hf O Hf Hf O O O O O O O O Hf O O Hf Hf O Hf O Hf Hf O O O Hf O Hf Hf O Hf O Hf O O O O Hf O Hf Hf O Hf O Hf O Hf O O O O O O O O O O O O O O O Hf Hf Hf O O O O O O O Dy O Ba O Ba Ba Dy O O Ba Ba Ba", "tags": "00010000110000011110000101110100111110010010011010111110110100111001111021121221221111122221212221111121122211212212122211121112221211222121211211111111111111111", "positions_angstrom": [[8.595, 2.858, 5.423], [7.49, 2.323, 7.734], [4.572, 2.184, 8.018], [7.169, 7.567, 10.827], [8.938, 7.068, 8.675], [7.246, 3.088, 6.325], [4.482, 1.883, 6.429], [7.182, 4.684, 6.607], [6.945, 2.681, 12.198], [3.924, 0.493, 9.907], [0.291, 10.341, 8.088], [3.583, 8.041, 5.972], [9.866, 8.601, 6.382], [5.073, 6.066, 6.536], [10.054, 2.414, 6.026], [0.719, 9.045, 12.672], [3.809, 4.739, 12.883], [4.716, 1.809, 9.565], [4.308, 2.735, 10.896], [5.875, 2.416, 5.745], [7.478, 7.368, 6.573], [3.532, 6.531, 6.576], [8.811, 2.454, 8.656], [5.742, 8.178, 11.38], [6.568, 6.095, 7.11], [9.022, 3.756, 9.563], [2.65, 8.933, 10.817], [4.395, 4.466, 14.428], [2.935, 6.519, 8.096], [3.318, 5.177, 10.281], [10.207, 0.818, 5.688], [3.209, 9.513, 6.559], [5.832, 4.743, 11.082], [10.392, -0.254, 11.86], [3.157, -0.387, 13.32], [3.36, 3.578, 15.322], [9.008, 1.147, 9.561], [2.65, 5.409, 5.762], [6.499, 6.269, 8.731], [6.307, 2.1, 9.866], [4.184, 0.282, 6.184], [2.167, 3.931, 6.303], [0.795, 5.47, 9.584], [8.343, 9.506, 8.2], [10.048, 2.59, 7.636], [7.812, 6.58, 9.737], [8.139, 4.684, 13.779], [9.527, 10.202, 9.098], [8.832, 5.804, 10.763], [0.786, 3.398, 5.6], [4.377, 5.413, 11.481], [2.189, 9.766, 12.15], [9.794, 9.504, 10.539], [5.106, 8.743, 9.974], [10.063, 4.72, 10.429], [2.064, 4.099, 7.937], [3.687, 9.424, 9.672], [4.715, 6.944, 11.788], [1.741, 9.798, 5.964], [5.93, 3.123, 11.074], [8.673, 8.107, 7.406], [3.147, 9.31, 8.162], [0.172, 4.077, 11.728], [6.149, 9.008, 12.645], [9.19, 1.029, 14.354], [3.262, 2.797, 5.898], [2.335, 5.307, 9.008], [9.447, 0.68, 12.733], [7.946, 2.116, 14.4], [7.272, 3.386, 13.617], [8.63, -0.346, 14.952], [0.245, 10.005, 6.498], [3.725, 1.784, 24.353], [4.83, 1.851, 20.749], [4.572, 8.618, 15.872], [1.283, 1.784, 24.414], [8.944, -0.028, 20.3], [2.432, 3.533, 23.988], [8.932, 7.033, 22.399], [0.7, 8.722, 18.711], [-0.156, 5.282, 22.889], [8.973, 8.788, 24.35], [4.314, 6.271, 18.457], [1.924, 5.829, 17.053], [10.048, 3.936, 18.516], [4.581, 8.719, 20.573], [6.798, 7.098, 18.982], [8.972, 1.787, 24.352], [6.531, 1.785, 24.407], [2.431, 0.033, 23.987], [6.212, 0.036, 22.588], [7.694, 5.301, 20.521], [7.678, 3.535, 23.981], [3.377, 3.429, 20.274], [1.283, 8.781, 24.412], [-0.154, 1.785, 22.883], [8.935, 0.041, 22.396], [3.603, 4.776, 17.145], [3.496, 0.231, 20.279], [4.882, 5.237, 20.777], [-0.038, 1.725, 15.042], [2.081, -0.443, 19.076], [2.432, 7.032, 23.989], [7.656, 8.83, 20.591], [0.984, 5.404, 18.886], [5.094, 5.285, 22.879], [6.208, 3.536, 22.59], [7.679, 7.034, 23.981], [6.436, 1.845, 16.757], [5.98, 1.864, 18.553], [3.684, 0.036, 22.402], [0.652, 8.753, 16.747], [6.532, 5.286, 24.405], [3.725, 8.788, 24.359], [8.645, 7.059, 20.264], [3.683, 7.039, 22.402], [3.572, 6.821, 20.279], [7.681, 0.036, 23.979], [0.96, 0.034, 22.598], [-0.153, 8.783, 22.883], [10.186, 5.36, 20.721], [9.001, 3.698, 20.238], [2.27, 1.826, 20.286], [5.094, 1.785, 22.88], [9.818, 7.012, 18.603], [2.325, 5.161, 20.491], [10.196, 8.78, 20.708], [0.958, 3.536, 22.602], [1.285, 5.282, 24.42], [3.728, 5.285, 24.356], [4.761, 0.161, 18.711], [6.533, 8.786, 24.407], [6.151, 5.026, 17.149], [1.893, 7.289, 19.404], [8.93, 3.541, 22.397], [3.681, 3.539, 22.399], [8.973, 5.284, 24.361], [7.205, 0.526, 19.515], [0.96, 7.029, 22.6], [6.228, 9.201, 19.196], [5.094, 8.786, 22.884], [6.164, 5.135, 19.148], [9.774, 1.817, 20.658], [6.21, 7.036, 22.59], [2.281, 3.773, 18.398], [7.36, 3.316, 19.102], [4.428, 5.83, 15.289], [5.776, 3.639, 14.254], [9.68, -0.332, 18.466], [8.918, 8.843, 16.611], [1.293, 0.564, 11.525], [8.29, 3.98, 16.461], [6.885, 9.148, 17.372], [1.618, 2.723, 13.144], [0.942, 1.635, 17.781], [5.993, 7.188, 16.536], [4.692, 3.531, 18.656], [7.977, 7.172, 15.637], [5.665, 0.055, 14.836], [8.463, 7.164, 13.194], [2.48, 7.893, 15.146]]}, "notes_on_the_results": {"known_limit": "Where our DFT code holds a lanthanide's 4f shell in the core, it uses pslibrary's PAW files with an added f projector. That projector was set by agreement with VASP, so a repeat in VASP isn't wholly independent. "}, "run_times": ["melt and quench of 2 cells with the learned potential PET-MAD, 64 runs (161 atoms): 2,192 to 5,043 s each on 4 vCPUs (AMD EPYC, Intel Xeon).", "r²SCAN relaxation in our DFT code, 128 runs (161 atoms): 113 to 1,314 s each on 16 vCPUs (AMD EPYC, Intel Xeon).", "HSE06 single point in our DFT code, 4 runs (161 atoms): 537 to 1,134 s each on 16 vCPUs (AMD EPYC, Intel Xeon)."]}